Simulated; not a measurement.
{"formula": "Ag2TeS3", "space_group": "Cc", "property": "electric field gradients and quadrupole couplings", "method": {"name": "r²SCAN", "program": "dft", "known_error": "In our tests on 74 crystals, 83 quadrupole couplings of various elements lay typically 10% from the measured ones, and within 25% four times in five, though small ones can be far off."}, "notes": ["The gradients are for atoms at rest. Vzz is the tensor's principal value of largest size. A coupling is the size of eQVzz/h, for the isotope's tabulated quadrupole moment Q (Stone, IAEA, INDC(NDS)-0833, 2021). A site's number counts its element's sites in the structure's order.", "Spin–orbit coupling is left out, which can move the gradients at and beside Te. In our tests it moved some heavy elements' by next to nothing, and Bi's in Bi₂Se₃ by over half.", "The remaining notes are on the crystal's structure and ground state.", "r²SCAN puts Cu's and Ag's filled d levels too high, so such a compound's gap is typically 0.6 to 1.1 eV too narrow, and can close."], "caution": "Some of these results are doubtful; see the notes after them.", "values": {"sites": {"Ag1": {"Vzz_1e21_V_per_m2": -5.2, "asymmetry": 0.98}, "Ag2": {"Vzz_1e21_V_per_m2": -6.9, "asymmetry": 0.88}, "Te": {"Vzz_1e21_V_per_m2": -33.2, "asymmetry": 0.12}, "S1": {"Vzz_1e21_V_per_m2": 18.8, "asymmetry": 0.23, "Vzz_axis": "towards a neighbouring Te", "isotope": "33S", "quadrupole_coupling_size_MHz": 31.5, "highest_NQR_line_MHz": 15.9}, "S2": {"Vzz_1e21_V_per_m2": 16.7, "asymmetry": 0.15, "Vzz_axis": "towards a neighbouring Te", "isotope": "33S", "quadrupole_coupling_size_MHz": 28.0, "highest_NQR_line_MHz": 14.1}, "S3": {"Vzz_1e21_V_per_m2": 16.6, "asymmetry": 0.24, "Vzz_axis": "towards a neighbouring Te", "isotope": "33S", "quadrupole_coupling_size_MHz": 27.8, "highest_NQR_line_MHz": 14.0}}}, "structure": {"cell": {"a": 6.831, "b": 11.555, "c": 7.996, "beta": 115.89}, "sites": [["Ag", "4a", 0, 0.0501, 0], ["Ag", "4a", 0.0033, 0.2802, 0.4541], ["Te", "4a", 0.0154, 0.3956, 0.986], ["S", "4a", 0.2317, 0.2289, 0.101], ["S", "4a", 0.2604, 0.4598, 0.6804], ["S", "4a", 0.2814, 0.128, 0.6374]], "relaxed_in": "r²SCAN", "starting_structure": "a measured one from the Crystallography Open Database"}, "ground_state": {"method": "r²SCAN", "program": "dft", "energy_above_hull_meV_per_atom": 0, "magnetic_order": "none"}, "notes_on_the_results": {"notes": ["By Löwdin's projections, S1's p orbital along the axis of Vzz holds 1.20 electrons, and the two across it 1.76 each on average; S2's p orbital along the axis of Vzz holds 1.24 electrons, and the two across it 1.76 each on average; S3's p orbital along the axis of Vzz holds 1.23 electrons, and the two across it 1.75 each on average. These counts move charge from anions to cations, so they compare only between sites with like neighbours, and to about 0.03 electron. They can explain a change of tens of percent in a gradient, but no smaller one.", "Where the asymmetry is near 1, Vzz's sign and axis say little."]}, "run_times": {"this_property": ["r²SCAN single point with electric field gradients (12 atoms, 135 k-points): 37 s on 4 vCPUs (AMD EPYC).", "r²SCAN single point (12 atoms, 135 k-points): 27 s on 4 vCPUs (AMD EPYC).", "Together these used 4.3 vCPU-minutes."]}}